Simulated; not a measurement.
{"step": "Si3H8* → SiH3SiH2* + SiH3*", "covered_by": "F*, 18 in the cell, or 14.5 a nm²", "face": "tetragonal MoSi₂(112)", "about": "Part of a network of reactions for the thermal atomic layer deposition of MoSi2 on itself. The slab was cut from the crystal at rev-vdW-DF2's lattice (a = 3.215, c = 7.867 Å), and is 8.3 Å thick, with its lowest 57% of atoms held and Si outermost. In rev-vdW-DF2 it had the lowest surface energy of 19 endings of 9 low-index faces that aren't polar, each in its smallest cell, at chemical potentials midway between those of the film's equilibria with its two neighbouring solids. In rev-vdW-DF2's tests of this slab with Cl, CO and an adatom, a finer k-mesh than the energies' moved an energy of adsorption by up to 0.02 eV (1.8%), a wider cell (where the site was the same) by 0.03 eV (2.3%), and more held layers by 0.09 eV (7.4%), where the percentages are of those energies' mean size. Its outer atoms shift off their symmetric places, in patterns that lie within 0.02 eV a cell of one another. The film is taken to be this form of the crystal, though it may grow in another, or be amorphous.", "method": "Plane-wave PAW DFT in our DFT code. rev-vdW-DF2 made the structures and vibrations, from starts that learned potentials proposed, and r²SCAN+rVV10, optB88-vdW and RPBE are single points on those structures. optB88-vdW is close kin to rev-vdW-DF2, so their agreement shows little. RPBE has no dispersion, so it binds large fragments too weakly, to the slab and to each other. A star marks what is adsorbed. Energies are electronic, with no zero-point energy unless they say so. PET-MAD ran with D3 dispersion. The slab is Mo24Si60, with its lowest 48 atoms held, in a cell of 1.24 nm² by 27.5 Å, with a dipole correction. Its k-mesh is 2×2 shifted for structures and 3×3 for energies, which are extrapolated from a Gaussian smearing of 0.2 eV. Each energy had a search for lower electronic states. rev-vdW-DF2's also tested for a magnet, and the other methods have spin only where it found one. In a bond or a structure the slab's atoms are marked (s) and the layer's (l), and z is from the slab's highest atom under the layer alone. Atoms count as bonded within 1.22 times the sum of their covalent radii plus 0.1 Å, and hollows of different stacking aren't told apart. Wavenumbers are with the slab held still, so by the reduced mass the stretch of a bond to one of its atoms is too low, by up to about half where that atom is much the lighter. The layer is held still too, so the stretch of a heavy atom's bond to one of its light atoms can be several times too low. The layer's copies are spectators, and whatever the equation names is added to them. Every structure has that same count, which stay whole on the slab but are arranged anew, and its energy is taken against the layer alone, as its own search arranged it, which needn't be the lowest way. What is added can squeeze the spectators into the rest of a small cell, which can cost more than on a wide face at this coverage. Only a metal atom that is added, bare or in a complex, may bond to spectators, and not if one of its ligands is their like. Any other bond to one counts as another species, and so as another step. Whether such a layer would form, or last at a process's temperature, isn't tested here. Each reactant and product is at its lowest found, in a cell of its own with the whole layer. But Si3H8* was sought by landing the free molecule, so a lower form may lie behind a barrier. A path may pass through such a form, and the values still count from the given one.", "the_layer_alone_in_rev-vdW-DF2": {"copies_by_their_bonds": {"F to 1 Si": 13, "F to 1 Mo and 1 Si": 3, "F to 2 Si": 2}, "it_rebuilds_the_face": "It moves atoms of the slab by up to about 1.5 Å."}, "search": "The learned potential PET-MAD began 36 scans and 80 guesses with the bonds half made, tried tops in 64 further arrangements of the spectators, and refined the lowest. Another search began from a low pose of Si3H8* that DFT had relaxed. DFT tried only the lowest few paths, and a lower one may exist. Moves between sites, of the spectators too, are taken to be faster than the step.", "known_errors": ["Against 15 barriers of small molecules on Ru, Rh, Ir and NiAl, derived from measurements (three are those of functionals that match molecular beams, one of them RPBE), the mean absolute error was 0.41 eV (46% of the mean size) in rev-vdW-DF2, 0.50 (55%) in r²SCAN+rVV10, 0.35 (39%) in optB88-vdW and 0.16 (18%) in RPBE. On average rev-vdW-DF2 put the 7 from the gas 0.56 eV (77%) too low, the 5 splittings on the surface 0.29 eV (31%) too low and the 3 recombinations 0.28 eV (22%) too high. In rev-vdW-DF2, 29 differences between them of over 0.2 eV (0.87 on average) were 58% off, and 86% had the right sign. So rev-vdW-DF2 missed our pass mark (0.2 eV and 25%, with differences under 50% off and 85% right in sign). RPBE met it. Trends between faces are barely tested. No measured case had a halogen, a precursor or a large ligand, or was on Mo or a silicide.", "That check is of clean faces. Among spectators only two values were checked, water's binding among O on Ru and CO's barrier to burning among O on Rh (with 0.44 of a layer, against the measured 0.5), and the mean absolute error was 0.18 eV (20% of the mean size) in rev-vdW-DF2, 0.33 (37%) in r²SCAN+rVV10, 0.18 (21%) in optB88-vdW and 0.27 (30%) in RPBE. These are too few for a pass.", "A lower arrangement may exist. A fragment that is no step's reactant has seldom had such a start.", "Of 161 random states and tops on covered faces, a search twice as long from another seed found one lower by over 0.1 eV for 29 (18%), by 1.12 eV at most, and only a higher one for 25. It found one for 1 of the 2 that had none.", "In 14 random cases with no spin in the narrower cells, VASP's r²SCAN+rVV10 gave the saddles' heights over their two ends within 0.008 eV of this program's on average (1.0% of their mean size), and 0.04 eV at worst."], "outcome": "On the lowest proposed path DFT found no saddle, and its products relaxed straight back to the reactants. The path may rise further, so the barrier is a lower bound for it. The top is no stationary point: DFT relaxed it with its reacting coordinates held where PET-MAD's path was highest, and with springs on any other bond within the adsorbate that was about to part.", "top_above_the_reactants_eV": {"covered": {"r²SCAN+rVV10": 2.79, "optB88-vdW": 2.53, "RPBE": 2.49}, "clean": {"rev-vdW-DF2": 0.53, "r²SCAN+rVV10": 0.5, "optB88-vdW": 0.63, "RPBE": 0.76}}, "top_above_the_free_molecule_eV": {"covered": {"r²SCAN+rVV10": 2.19, "optB88-vdW": 1.75, "RPBE": 2.79, "signs": "agree"}, "clean": {"rev-vdW-DF2": -0.02, "r²SCAN+rVV10": -0.03, "optB88-vdW": -0.01, "RPBE": 1.03}}, "top_above_the_products_eV": {"covered": {"r²SCAN+rVV10": 2.25, "optB88-vdW": 1.95, "RPBE": 0.94}, "clean": {"r²SCAN+rVV10": 1.97, "optB88-vdW": 1.93, "RPBE": 2.11}}, "reaction_energy_eV": {"covered": {"rev-vdW-DF2": 0.7, "r²SCAN+rVV10": 0.54, "optB88-vdW": 0.59, "RPBE": 1.55, "range": "1.01 eV, 120% of their mean size (0.16 eV without RPBE)", "signs": "agree"}, "clean": {"rev-vdW-DF2": -1.31, "r²SCAN+rVV10": -1.47, "optB88-vdW": -1.29, "RPBE": -1.36}}, "rates": {"about": "By transition-state theory, at kT/h over the highest in free energy of the top and the two sides, with no tunnelling, diffusion or count of equivalent paths. Where two fragments meet, a constant is per site, and is to be multiplied by both coverages. The adsorbate's atoms vibrate harmonically on a rigid slab, with imaginary modes and those under 50 cm⁻¹ raised to that, which understates the entropy of what is loosely bound. They leave out the layer's own vibrations and the entropy of its arrangements.", "°C": [200, 300, 400], "forward": {"rev-vdW-DF2_zero_point_change_to_the_top_eV": -0.09, "rev-vdW-DF2_prefactor_over_the_top_at_300_°C_per_s": "7.9e+13", "log10_rate_constant_per_s": {"rev-vdW-DF2": [-12.4, -7.7, -4.4], "r²SCAN+rVV10": [-15.0, -9.9, -6.2], "optB88-vdW": [-12.3, -7.6, -4.3], "RPBE": [-11.8, -7.2, -4.0], "range": [3.2, 2.7, 2.2], "range_without_RPBE": [2.7, 2.3, 1.9]}}, "backward": {"rev-vdW-DF2_zero_point_change_to_the_top_eV": -0.13, "rev-vdW-DF2_prefactor_over_the_top_at_300_°C_per_s": "8.6e+14", "log10_rate_constant_per_s": {"rev-vdW-DF2": [-3.5, -0.2, 2.2], "r²SCAN+rVV10": [-7.9, -3.8, -0.9], "optB88-vdW": [-4.6, -1.1, 1.4], "RPBE": [6.1, 7.8, 9.0], "range": [14.0, 11.6, 9.9], "range_without_RPBE": [4.4, 3.6, 3.1]}}, "from_the_gas": {"about": "Of an ideal gas that is trapped at every collision, and then either leaves or takes this step, on 15 sites a nm². It assumes a free way to where the path begins, which may be a ready hole in the layer, so the real chance may be orders of magnitude lower.", "collisions_per_site_and_s_at_10_Pa": [8400.0, 7600.0, 7000.0], "log10_chance_per_collision_if_the_way_in_is_free": {"rev-vdW-DF2": [-23.8, -20.0, -17.3], "r²SCAN+rVV10": [-26.3, -22.0, -19.0], "optB88-vdW": [-21.7, -18.2, -15.8], "RPBE": [-32.7, -27.4, -23.6], "range": [11.0, 9.2, 7.8], "range_without_RPBE": [4.6, 3.8, 3.2]}}}, "in_rev-vdW-DF2": {"apart": {"Si3H8*": "no bond to the slab", "SiH3SiH2*": "Si to 1 Si", "SiH3*": "Si to 1 Si"}, "along_the_path": {"before": {"eV_against_the_top_on_the_structures_mesh": -2.57, "parting_Si5–Si8_Å": 2.35, "bonded": "no bond to the slab"}, "top": {"eV_against_the_top_on_the_structures_mesh": 0.0, "parting_Si5–Si8_Å": 4.21, "bonded": "no bond to the slab"}}, "at_the_top": {"bonds_to_the_slab_Å": "none, and the nearest contact is 2.46 Å", "own_bonds_Å": {"Si1–H2": 1.49, "Si1–H3": 1.49, "Si1–H4": 1.49, "Si1–Si5": 2.34, "Si5–H6": 1.49, "Si5–H7": 1.5, "Si8–H9": 1.49, "Si8–H10": 1.48, "Si8–H11": 1.48}, "bader_charge_e": 0.6, "bader_charges_e": {"Si1": 2.29, "Si5": 1.13, "Si8": 2.12}, "work_function_eV": {"the_layer_alone": 6.65, "with_it": 5.09}, "moment_of_the_cell_μB": 0.53, "wavenumbers_cm-1": "105i 34 43 55 64 74 80 94 139 168 253 271 299 388 407 425 496 577 599 809 897 900 903 913 916 2058 2154 2168 2171 2190 2197 2222 2249", "to_the_nearest_spectators_Å": ["H6–F(l) 2.67", "H10–F(l) 2.67", "Si8–F(l) 2.97"], "structure_Å": "Si1 0.00 0.00 3.50; H2 -0.51 -0.60 4.77; H3 -1.14 0.39 2.62; H4 0.87 1.17 3.79; Si5 1.24 -1.68 2.46; H6 0.85 -3.10 2.66; H7 1.83 -1.46 1.10; Si8 5.20 -1.77 3.92; H9 5.01 -1.73 5.39; H10 5.77 -0.54 3.32; H11 5.68 -3.07 3.39; F(l) 0.05 -5.34 1.45; F(l) 7.32 0.63 1.49; F(l) 4.61 -1.91 1.01"}}, "notes": ["The top's structure and vibrations were found without spin. Its single point has spin, which lowers it by 0.04 eV in rev-vdW-DF2.", "The two faces' tops are bound in unlike ways, so their difference includes a change of path.", "In RPBE the reactant lies above the free molecule at this structure, so barriers and rates from that state mean little there."], "doubts": ["Some of these results are doubtful; see the notes after them."], "notes_on_the_results": {"doubts": ["Si3H8*, with the layer, moves an atom of the slab by about 1.5 Å, so it doesn't simply lie on the face as that was cut.", "SiH3SiH2*, with the layer, moves an atom of the slab by about 1.36 Å, so it doesn't simply lie on the face as that was cut.", "In rev-vdW-DF2 1 of 4 starts of SiH3SiH2* didn't stay as they were. The lowest of those moved an atom of the surface by 2.1 Å, 0.04 eV below the given state, which may be short-lived.", "SiH3*, with the layer, moves an atom of the slab by about 1.49 Å, so it doesn't simply lie on the face as that was cut.", "In rev-vdW-DF2 1 of 4 starts of SiH3* didn't stay as they were. The lowest of those moved an atom of the surface by 2.2 Å, 0.02 eV below the given state, which may be short-lived.", "The top, with the layer, moves an atom of the slab by about 1.54 Å, so it doesn't simply lie on the face as that was cut.", "The top is taken against the reactant's rearranged layer too."]}, "run_times": ["a search for a fragment's layers with the learned potential PET-MAD (113 atoms): 2,383 s on 16 vCPUs (AMD EPYC).", "anneals by molecular dynamics, and relaxations with a learned potential, and not DFT (102 atoms): 85 s on one shared H100.", "relaxations with a learned potential, and not DFT (102 atoms): 3 s on one shared H100.", "rev-vdW-DF2 relaxation of a slab in our DFT code, 5 runs (102 atoms): 80 to 124 s each on 16 vCPUs (AMD EPYC, Intel Xeon).", "rev-vdW-DF2 single point on a slab in our DFT code, with a search for lower electronic states, 6 runs (102 to 113 atoms): 29 to 486 s each on 16 vCPUs (AMD EPYC, Intel Xeon).", "a search for a fragment's poses with the learned potential PET-MAD (95 atoms): 628 s on 16 vCPUs (AMD EPYC).", "a search for a step's saddles with the learned potential PET-MAD, 3 runs (95 to 113 atoms): 2,230 to 4,247 s each on 16 vCPUs (AMD EPYC, Intel Xeon).", "a search for a fragment's poses among spectators with the learned potential PET-MAD (113 atoms): 897 s on 16 vCPUs (Intel Xeon).", "rev-vdW-DF2 search for a saddle and its ends in our DFT code, with the learned potential PET-MAD choosing the steps, 2 runs (113 atoms): 631 to 989 s each on 16 vCPUs (AMD EPYC).", "r²SCAN+rVV10 single point on a slab in our DFT code, with a search for lower electronic states, 2 runs (102 atoms): 137 to 143 s each on 16 vCPUs (AMD EPYC).", "optB88-vdW single point on a slab in our DFT code, with a search for lower electronic states, 2 runs (102 atoms): 58 to 64 s each on 16 vCPUs (Intel Xeon).", "RPBE single point on a slab in our DFT code, with a search for lower electronic states, 2 runs (102 atoms): 32 to 53 s each on 16 vCPUs (AMD EPYC, Intel Xeon).", "rev-vdW-DF2 relaxation of a held top in our DFT code, with the learned potential PET-MAD choosing the steps (113 atoms): 136 s on 16 vCPUs (Intel Xeon).", "r²SCAN+rVV10 single point on a slab in our DFT code, with a search for lower electronic states (113 atoms): 668 s on 32 vCPUs (AMD EPYC).", "optB88-vdW single point on a slab in our DFT code, with a search for lower electronic states (113 atoms): 196 s on 32 vCPUs (AMD EPYC).", "RPBE single point on a slab in our DFT code, with a search for lower electronic states (113 atoms): 98 s on 32 vCPUs (AMD EPYC).", "rev-vdW-DF2 force constants of an adsorbate by finite differences in our DFT code, 2 runs (113 atoms): 357 to 414 s each on 16 vCPUs (AMD EPYC)."]}